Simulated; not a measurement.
{"film": "amorphous Ga–Sn–Zn oxide (Ga:Sn:Zn = 1:2:4)", "defect": "one added H", "series": "Added H atoms in amorphous Ga–Sn–Zn oxide (Ga:Sn:Zn = 1:2:4), from site to site", "method": "Plane-wave PAW DFT in our DFT code, at the one k-point (¼, ¼, ¼) and at the film's own fixed lattice. r²SCAN found the structures, with the middle of a smooth cutoff at 330 eV in the searches and then at 540 eV. HSE06, DD-PBE0 and HISS are single points at those structures, at 510 eV. DD-PBE0 has 1/ε∞ = 0.275 of exact exchange, by the film's calculated ε∞, and HISS is a double range-separated hybrid. An even number of electrons was relaxed without spin, and then tested for a lower magnetic state in r²SCAN, but in the hybrids only at saddles with a narrow gap. \"HSE06, relaxed\" is no single point, but has each structure converged again in HSE06. At each charge DFT relaxed starting structures about the site, and for a full shell that stayed there a learned potential proposed more. The lowest form at the site was taken, which needn't be the lowest in the cell. Where hops were searched, it then settled, step by step, into any lower minimum that it reaches with its electrons kept, either over less than 0.2 eV or, if that minimum is no hop away, by a way no higher than its lowest hop. Values are for the settled form unless they say otherwise. H was searched throughout one sphere, of radius 3.5 Å about an O, so its forms lie at different places. At +1 it's a hydroxyl. At −1 it was searched as H⁻ on metal, and separately as a hydroxyl beside two electrons that metals trap within 4.2 Å of the H, and a level takes the lower of those in each method unless it says otherwise. That second search mostly began by drawing two metals together as the O between them made way, or by making room for a lone pair on any Sn, Sb or Ge. It had no learned potential, hops or settling, so how fast its form arises is unknown, and charge 0 wasn't started from it. A hop moves an O or H by over 1.5 Å to another site, or changes what an H is bonded to. It keeps any trapped electrons at every minimum and saddle on its way, and in r²SCAN has a barrier back of at least 0.15 eV. Its barrier is r²SCAN's highest saddle over the start, with no zero-point energy or correction for images. Where it has several, those within 0.1 eV of that one were tested too, and some lower ones, as where its prefactor is large. Its rate adds the waiting time over any of them that lengthens the wait by a quarter or more in some method. An untested one may still be the slowest. A rate is along that one way, and counts no time in any minimum but the start. A hop's end may fall further. A single hop may be undone, so these aren't the activation energies of diffusion. Climbing-image nudged elastic bands (NEBs) ran towards the likeliest neighbouring minima. A saddle was sought at each hump, and any that converged was relaxed down both sides, until saddles, or NEBs with no hump, joined the two ends, or a few rounds had run. The lowest hops found are given, with each sort of end in turn. Rates are from harmonic transition-state theory with quantum modes and no thermal expansion, times Skodje and Truhlar's tunnelling factor for a parabolic barrier. A prefactor is one saddle's rate divided by exp(−barrier/kT), so it includes the zero-point energy, which the barrier leaves out. Every method's rate has r²SCAN's prefactor, in which any other mode within 15 cm⁻¹ of zero counts as 15. The modes are the whole cell's, at the lower cutoff. Structures and charges are r²SCAN's. A metal counts as bonded to O and to H within 2.35 and 2.2 Å for Ga, 2.6 and 2.35 Å for Sn and 2.5 and 2.25 Å for Zn. A bond to O is broken or made if it passes that by 0.15 Å on both sides. Coordinates are in Å from the O, the vacant site, the H or the middle of two H.", "film's_making": "The film is modelled by 6 cubic and periodic cells of 165 atoms, with no surface and no hydrogen of their own. They're fully oxidised (Ga at +3, Sn at +4, Zn at +2), so no cation dopes them, and they have no carriers. A learned potential cooled each from a melt, at 30 K/ps from 1,900 to 700 K, at no pressure. Its cations began mixed at random, and cells so small can't show whether they would separate. r²SCAN relaxed the cells to zero pressure, though a cube keeps a shear stress, mostly of 1 to 2 GPa, and aged them: it put a vacancy (neutral, and +2) or a proton at each O, or a hydride beside each metal atom, relaxed, undid that and relaxed again, and kept forms that were over 0.04 eV lower with no O–O or metal–metal bond. A wider search can still find lower ones. A sputtered or ALD film isn't made so, and its structure may differ.", "known_errors": "A random sample of defects was repeated, across some tens of amorphous oxides of In or Sn with various other cations. At the same structures, 55 r²SCAN barriers differed in VASP by 0.04 eV (root mean square; 5% of their mean). Against the RPA at the same structures, 227 barriers differed by 14% of their mean in r²SCAN, 8% in HSE06, 7% in DD-PBE0 and 18% in HISS (root mean squares). On average r²SCAN's were 7% lower, and HISS's 7% higher. The following tests are of the same methods in amorphous In–Ga–Zn oxides, and not in this film. At 34 sites r²SCAN's search was repeated with twice the effort and another seed. Of their 50 lowest barriers, 37 stayed within 0.05 eV. The rest moved by a median of 24%, and three several-fold, mostly as the defect began in another form. At the full cutoff and with opposite finite differences, 12 hops' r²SCAN prefactors moved by 0.08 of a decade (root mean square; 20%), but the harmonic approximation itself wasn't tested. Converged again in cells eight times as large, in r²SCAN at the lower cutoff, 61 barriers moved by 0.10 eV (root mean square; 12% of their mean), and most where the defect rearranges the film widely. Nine more had saddles whose filled level lay over r²SCAN's conduction edge or within 0.3 eV of it, and at least four of those ionised. Even with their electrons kept at the defect, the nine fell by 25% on average (17% in HSE06 at those structures), and two by over 75%. ", "lab_check": "Nothing that this method gives for defects in this film has been checked against measurements. Against six measured amorphous oxides with Sn or Mg, HSE06's gaps were on average 31% too narrow, and HISS's and DD-PBE0's 12 and 15% off (root mean squares). What follows is of the same method in oxides of In, Ga and Zn alone. We found no measurement of single hops in a film, or of H⁻'s, so only H⁺'s long-range diffusion was tested. For H⁺ in crystalline In₂O₃, HSE06's diffusivity at 450 °C was 6 times the measured one, within our bar of 30 times, but its activation energy was 44% (0.21 eV) too high, which misses our bar of 25%. In amorphous InGaZnO₄, HSE06's diffusivity (a geometric mean of eight cells) was off from four measured ones by a factor of 12 (from the logarithms' root mean square), within the bar of 30, being about 12 times too low at 100 °C and 19 times too high at 400. Its activation energy was 54% (0.44 eV) over the slope through those four, which misses the bar of 25%, and the other methods' were 46 to 68% over. The search was widened after the first comparison, in which HSE06 had a factor of 14 and 61%. The four are from one study, by way of a later paper's figure, of films rich in H whose ratio we took to be 1:1:1, and don't lie on one line: deuterium's slope up to 200 °C is 0.89 eV, and H's from 300 °C is 1.29. In crystalline ZnO, where we set no bar as measured slopes disagree, HSE06's diffusivity at 300 °C was about 85 times two measured ones, which traps may lower. Models of films' anneals and transistors' drift that were built on like calculations have missed their tests against measurements.", "cell": {"atoms": "Ga10 Sn20 Zn40 O95", "side_Å": 12.75, "film's_density_g/cm³": 5.86}, "site": "cell 5, site 118, an O that was chosen at random, apart from its cell's others", "charges": [{"charge": "+1", "start": {"hydrogen_is": "a hydroxyl", "hydrogen": [{"nearest_O_Å": 1.027, "next_O_Å": 1.5, "between_those_O_Å": 2.47, "nearest_O's_metals": "Sn at 2.04 Å (5 O), Zn at 2.07 Å (4 O), Zn at 2.37 Å (5 O)", "Bader_charge_e": 0.64}]}, "search": "33 relaxations at neighbouring places, 54 NEBs and 58 saddles", "hops": [{"hop": "the proton moves to another O", "saddles_on_the_way": 1, "H_moves_Å": [2.29], "film's_change": {"furthest_move": "O by 1.01 Å", "move_over_0.5_Å": "4 O and 1 Zn", "bonds_broken": "1 Ga–O, 1 Sn–O and 2 Zn–O", "bonds_made": "1 Ga–O and 4 Zn–O"}, "saddle": {"its_unstable_mode_moves_most": "H", "hydrogen": [{"nearest_O_Å": 1.23, "next_O_Å": 1.25, "between_those_O_Å": 2.48, "nearest_O's_metals": "Zn at 2.03 Å (4 O), Sn at 2.04 Å (5 O), Zn at 2.17 Å (5 O)", "Bader_charge_e": 0.62}], "atoms_within_3.5_Å_of_the_moving_H_xyz": "H 0.00 0.00 0.00; O 0.57 0.81 0.73; O -0.48 -0.85 -0.79; O -1.29 -0.86 1.98; Ga 1.00 -1.47 -1.79; Sn 2.49 0.79 0.05; Sn -1.51 -2.12 0.46; O 2.32 -1.17 -0.52; Zn -0.82 2.47 0.58; Zn -0.06 0.51 2.64; O -2.35 1.43 -0.02; O 2.40 1.39 -1.87; Sn -2.92 0.45 1.67; O 0.16 -3.33 0.83", "imaginary_wavenumber_cm⁻¹": 944}, "end": {"hydrogen_is": "a hydroxyl", "hydrogen": [{"nearest_O_Å": 0.995, "next_O_Å": 1.81, "between_those_O_Å": 2.75, "nearest_O's_metals": "Ga at 1.94 Å (4 O), Sn at 2.14 Å (6 O)", "Bader_charge_e": 0.63}]}, "end_over_the_start_eV": {"r²SCAN": 0.09, "HSE06": 0.06, "DD-PBE0": 0.06, "HISS": 0.05, "HSE06, relaxed": 0.05}, "barrier_eV": {"r²SCAN": 0.78, "HSE06": 0.76, "DD-PBE0": 0.76, "HISS": 0.75, "HSE06, relaxed": 0.76}, "barrier's_range_across_methods": {"eV": 0.03, "percent_of_their_mean": 4}, "zero-point_change_eV": -0.1, "rates": {"100 °C": {"prefactor_THz": 480.0, "log10_of_the_rate_per_second": {"r²SCAN": 4.1, "HSE06": 4.5, "DD-PBE0": 4.5, "HISS": 4.6, "HSE06, relaxed": 4.5}, "range_in_decades": 0.5, "H's_rate_over_D's": 3.7}, "250 °C": {"prefactor_THz": 190.0, "log10_of_the_rate_per_second": {"r²SCAN": 6.7, "HSE06": 7.0, "DD-PBE0": 7.0, "HISS": 7.1, "HSE06, relaxed": 7.0}, "range_in_decades": 0.3, "H's_rate_over_D's": 2.4}, "400 °C": {"prefactor_THz": 120.0, "log10_of_the_rate_per_second": {"r²SCAN": 8.2, "HSE06": 8.4, "DD-PBE0": 8.4, "HISS": 8.5, "HSE06, relaxed": 8.4}, "range_in_decades": 0.3, "H's_rate_over_D's": 2.0}}}, {"hop": "the proton moves to another O", "saddles_on_the_way": 1, "H_moves_Å": [2.25], "film's_change": {"furthest_move": "Zn by 1.09 Å", "move_over_0.5_Å": "1 Zn and 3 O", "bonds_broken": "1 Ga–O and 3 Zn–O", "bonds_made": "1 Ga–O and 6 Zn–O"}, "saddle": {"its_unstable_mode_moves_most": "H", "hydrogen": [{"nearest_O_Å": 1.202, "next_O_Å": 1.27, "between_those_O_Å": 2.38, "nearest_O's_metals": "Sn at 2.00 Å (6 O), Zn at 2.04 Å (4 O), Sn at 2.31 Å (6 O)", "Bader_charge_e": 0.6}], "atoms_within_3.5_Å_of_the_moving_H_xyz": "H 0.00 0.00 0.00; O 0.27 -0.80 0.86; O -0.76 0.92 -0.43; Sn -1.75 0.23 1.32; Zn 0.37 2.32 0.44; Sn -0.33 -2.48 -0.05; Zn 1.31 0.23 2.28; O -2.24 -1.45 0.20; O 2.23 1.20 0.89; O 0.33 -1.84 -1.94; O -0.47 1.36 2.32; Zn -1.70 1.08 -2.16", "imaginary_wavenumber_cm⁻¹": 1070}, "end": {"hydrogen_is": "a hydroxyl", "hydrogen": [{"nearest_O_Å": 0.976, "next_O_Å": 2.21, "between_those_O_Å": 3.12, "nearest_O's_metals": "Zn at 2.04 Å (4 O), Zn at 2.11 Å (6 O), Sn at 2.24 Å (6 O)", "Bader_charge_e": 0.6}]}, "end_over_the_start_eV": {"r²SCAN": 0.03, "HSE06": 0.06, "DD-PBE0": 0.07, "HISS": 0.16, "HSE06, relaxed": 0.02}, "barrier_eV": {"r²SCAN": 0.79, "HSE06": 0.84, "DD-PBE0": 0.88, "HISS": 1.06, "HSE06, relaxed": 0.84}, "barrier's_range_across_methods": {"eV": 0.27, "percent_of_their_mean": 31}, "zero-point_change_eV": -0.13, "rates": {"100 °C": {"prefactor_THz": 350.0, "log10_of_the_rate_per_second": {"r²SCAN": 3.9, "HSE06": 3.2, "DD-PBE0": 2.7, "HISS": 0.2, "HSE06, relaxed": 3.2}, "range_in_decades": 3.7, "H's_rate_over_D's": 3.8}, "250 °C": {"prefactor_THz": 99.0, "log10_of_the_rate_per_second": {"r²SCAN": 6.4, "HSE06": 5.9, "DD-PBE0": 5.6, "HISS": 3.8, "HSE06, relaxed": 5.9}, "range_in_decades": 2.6, "H's_rate_over_D's": 2.4}, "400 °C": {"prefactor_THz": 57.0, "log10_of_the_rate_per_second": {"r²SCAN": 7.9, "HSE06": 7.4, "DD-PBE0": 7.2, "HISS": 5.8, "HSE06, relaxed": 7.5}, "range_in_decades": 2.0, "H's_rate_over_D's": 2.0}}}, {"hop": "the proton moves to another O", "saddles_on_the_way": 1, "H_moves_Å": [2.92], "film's_change": {"furthest_move": "Zn by 1.09 Å", "move_over_0.5_Å": "2 Zn and 2 O", "bonds_broken": "2 Zn–O", "bonds_made": "1 Ga–O and 5 Zn–O"}, "saddle": {"its_unstable_mode_moves_most": "H", "hydrogen": [{"nearest_O_Å": 1.099, "next_O_Å": 1.42, "between_those_O_Å": 2.5, "nearest_O's_metals": "Zn at 2.01 Å (5 O), Sn at 2.04 Å (5 O), Zn at 2.39 Å (4 O)", "Bader_charge_e": 0.61}], "atoms_within_3.5_Å_of_the_moving_H_xyz": "H 0.00 0.00 0.00; O 0.34 -0.72 0.76; O -0.17 1.10 -0.88; Zn -1.87 0.69 0.96; Zn 1.20 1.41 1.38; Sn 2.10 -1.21 -0.15; O -0.56 2.00 1.58; Ga 1.32 1.15 -1.95; O 2.63 0.67 0.40; Zn -0.53 -1.52 2.38; O 1.99 -0.60 -2.04; O -2.90 -0.56 -0.18; Zn -1.25 2.79 -0.42", "imaginary_wavenumber_cm⁻¹": 265}, "end": {"hydrogen_is": "a hydroxyl", "hydrogen": [{"nearest_O_Å": 0.97, "next_O_Å": 2.42, "between_those_O_Å": 3.12, "nearest_O's_metals": "Ga at 1.94 Å (5 O), Zn at 2.35 Å (5 O), Sn at 2.39 Å (5 O)", "Bader_charge_e": 0.59}]}, "end_over_the_start_eV": {"r²SCAN": 0.12, "HSE06": 0.11, "DD-PBE0": 0.11, "HISS": 0.15, "HSE06, relaxed": 0.11}, "barrier_eV": {"r²SCAN": 0.8, "HSE06": 0.79, "DD-PBE0": 0.8, "HISS": 0.87, "HSE06, relaxed": 0.79}, "barrier's_range_across_methods": {"eV": 0.08, "percent_of_their_mean": 10}, "zero-point_change_eV": -0.1, "rates": {"100 °C": {"prefactor_THz": 240.0, "log10_of_the_rate_per_second": {"r²SCAN": 3.6, "HSE06": 3.7, "DD-PBE0": 3.6, "HISS": 2.7, "HSE06, relaxed": 3.7}, "range_in_decades": 1.1, "H's_rate_over_D's": 1.7}, "250 °C": {"prefactor_THz": 140.0, "log10_of_the_rate_per_second": {"r²SCAN": 6.5, "HSE06": 6.5, "DD-PBE0": 6.5, "HISS": 5.8, "HSE06, relaxed": 6.5}, "range_in_decades": 0.8, "H's_rate_over_D's": 1.5}, "400 °C": {"prefactor_THz": 100.0, "log10_of_the_rate_per_second": {"r²SCAN": 8.0, "HSE06": 8.1, "DD-PBE0": 8.0, "HISS": 7.5, "HSE06, relaxed": 8.1}, "range_in_decades": 0.6, "H's_rate_over_D's": 1.4}}}], "notes": ["It also shifts to and from a neighbouring place, over less than 0.2 eV and with too low a barrier back to count as a hop."]}, {"charge": "−1", "start": {"hydrogen_is": "H on metal", "hydrogen": [{"nearest_O_Å": 2.383, "its_metals": "Zn at 1.70 Å (3 O), Sn at 1.79 Å (5 O)", "Bader_charge_e": -0.45}]}, "search": "22 relaxations at neighbouring places, 17 NEBs and 27 saddles", "ionising": "It can give electrons to the conduction band, as it becomes a hydroxyl. In r²SCAN the lowest such way found has its top 1.56 eV over the start. That is only an upper bound, and has no rate, since the band lies well over its true edge at this k-point.", "hops": [{"hop": "H moves among the metals", "saddles_on_the_way": 2, "H_moves_Å": [3.01], "film's_change": {"furthest_move": "O by 0.40 Å", "bonds_broken": "1 Zn–O"}, "saddle": {"its_unstable_mode_moves_most": "H", "hydrogen": [{"nearest_O_Å": 2.242, "its_metals": "Zn at 1.56 Å (3 O), Zn at 1.61 Å (4 O)", "Bader_charge_e": -0.43}], "atoms_within_3.5_Å_of_the_moving_H_xyz": "H 0.00 0.00 0.00; Zn -1.51 0.38 -0.06; Zn 1.35 -0.81 -0.35; O 1.81 0.74 1.10; O -0.01 -2.05 -1.32; O -1.05 2.14 0.61; Zn 0.93 2.37 0.40; Zn 0.86 0.29 2.73; O 2.29 0.10 -1.81; O -2.32 -0.14 -1.77; O -2.69 -1.02 0.75; O -0.67 -1.05 2.92; O 2.38 -2.38 0.36; Zn 1.33 1.24 -2.92; Sn -1.16 -1.55 -2.88", "imaginary_wavenumber_cm⁻¹": 483}, "end": {"hydrogen_is": "H on metal", "hydrogen": [{"nearest_O_Å": 2.374, "its_metals": "Zn at 1.62 Å (3 O), Zn at 1.70 Å (4 O)", "Bader_charge_e": -0.41}]}, "end_over_the_start_eV": {"r²SCAN": 0.28, "HSE06": 0.34, "DD-PBE0": 0.35, "HISS": 0.43, "HSE06, relaxed": 0.33}, "barrier_eV": {"r²SCAN": 0.47, "HSE06": 0.55, "DD-PBE0": 0.57, "HISS": 0.64, "HSE06, relaxed": 0.55}, "barrier's_range_across_methods": {"eV": 0.17, "percent_of_their_mean": 30}, "zero-point_change_eV": -0.05, "rates": {"100 °C": {"prefactor_THz": 110.0, "log10_of_the_rate_per_second": {"r²SCAN": 7.7, "HSE06": 6.6, "DD-PBE0": 6.4, "HISS": 5.4, "HSE06, relaxed": 6.7}, "range_in_decades": 2.3, "H's_rate_over_D's": 1.5}, "250 °C": {"prefactor_THz": 90.0, "log10_of_the_rate_per_second": {"r²SCAN": 9.4, "HSE06": 8.6, "DD-PBE0": 8.5, "HISS": 7.8, "HSE06, relaxed": 8.7}, "range_in_decades": 1.6, "H's_rate_over_D's": 1.4}, "400 °C": {"prefactor_THz": 86.0, "log10_of_the_rate_per_second": {"r²SCAN": 10.4, "HSE06": 9.8, "DD-PBE0": 9.7, "HISS": 9.2, "HSE06, relaxed": 9.9}, "range_in_decades": 1.3, "H's_rate_over_D's": 1.4}}}, {"hop": "from H on metal to a hydroxyl", "saddles_on_the_way": 1, "H_moves_Å": [3.07], "film's_change": {"furthest_move": "Zn by 0.92 Å", "move_over_0.5_Å": "1 Zn and 1 O", "bonds_broken": "1 Zn–O", "bonds_made": "1 Ga–O and 1 Zn–O"}, "saddle": {"its_unstable_mode_moves_most": "H", "hydrogen": [{"nearest_O_Å": 1.583, "its_metals": "Sn at 1.75 Å (4 O)", "Bader_charge_e": -0.1}], "atoms_within_3.5_Å_of_the_moving_H_xyz": "H 0.00 0.00 0.00; O 0.00 -0.30 1.55; Sn -1.11 -0.18 -1.34; Zn 1.68 0.61 1.65; Zn -1.24 1.29 1.72; O -2.38 1.16 0.06; O 2.33 1.41 -0.01; Zn 0.82 -2.07 1.61; Zn 1.25 2.40 -1.15; O -2.53 -1.43 -0.54; O 0.03 -1.07 -2.76; O -1.68 1.16 -2.79", "imaginary_wavenumber_cm⁻¹": 687}, "end": {"hydrogen_is": "a hydroxyl", "hydrogen": [{"nearest_O_Å": 0.975, "next_O_Å": 1.9, "between_those_O_Å": 2.82, "nearest_O's_metals": "Zn at 1.91 Å (4 O), Zn at 1.98 Å (4 O)", "Bader_charge_e": 0.61}], "trapped_electrons": {"of_the_highest_filled_level": "Sn with 4 O has 24% (and gains 0.84 e), Zn with 3 O has 11% (and gains 0.17 e)", "closest_of_those_metals": "Sn–Zn at 2.74 Å, against 3.69 in the perfect film"}}, "end_over_the_start_eV": {"r²SCAN": -0.4, "HSE06": -0.5, "DD-PBE0": -0.48, "HISS": -0.38, "HSE06, relaxed": -0.5}, "barrier_eV": {"r²SCAN": 0.93, "HSE06": 0.93, "DD-PBE0": 0.95, "HISS": 1.04, "HSE06, relaxed": 0.93}, "barrier's_range_across_methods": {"eV": 0.12, "percent_of_their_mean": 12}, "zero-point_change_eV": -0.07, "rates": {"100 °C": {"prefactor_THz": 41.0, "log10_of_the_rate_per_second": {"r²SCAN": 1.1, "HSE06": 1.0, "DD-PBE0": 0.8, "HISS": -0.4, "HSE06, relaxed": 1.1}, "range_in_decades": 1.6, "H's_rate_over_D's": 2.2}, "250 °C": {"prefactor_THz": 24.0, "log10_of_the_rate_per_second": {"r²SCAN": 4.4, "HSE06": 4.4, "DD-PBE0": 4.2, "HISS": 3.3, "HSE06, relaxed": 4.5}, "range_in_decades": 1.1, "H's_rate_over_D's": 1.8}, "400 °C": {"prefactor_THz": 18.0, "log10_of_the_rate_per_second": {"r²SCAN": 6.3, "HSE06": 6.3, "DD-PBE0": 6.1, "HISS": 5.5, "HSE06, relaxed": 6.3}, "range_in_decades": 0.9, "H's_rate_over_D's": 1.6}}}]}], "note_on_the_runs": "A run of rough relaxations has up to four, with the time of all and the steps of the longest.", "run_times": ["rough r²SCAN relaxations of a search, in our DFT code, 15 runs (166 atoms): 262 to 1,656 s each on 4 vCPUs (AMD EPYC, Intel Xeon).", "rough r²SCAN bands, with their saddles and descents, in our DFT code, 71 runs (166 atoms): 212 to 5,741 s each on 4 vCPUs (AMD EPYC, Intel Xeon).", "r²SCAN saddle search and single point, in our DFT code, 6 runs (166 atoms): 292 to 654 s each on 8 vCPUs (AMD EPYC, Intel Xeon).", "single points in HSE06, DD-PBE0, HISS, with the search for lower states, in our DFT code, 10 runs (166 atoms): 42 to 65 s each on one H100.", "HSE06 saddle search and single point, in our DFT code, 5 runs (166 atoms): 32 to 41 s each on one H100.", "r²SCAN relaxation and single point, in our DFT code, 5 runs (166 atoms): 162 to 351 s each on 8 vCPUs (AMD EPYC, Intel Xeon).", "HSE06 relaxation and single point, in our DFT code, 5 runs (166 atoms): 23 to 38 s each on one H100.", "the whole cell's rough r²SCAN force constants, by finite differences, in our DFT code, 7 runs (166 atoms): 173 to 201 s each on one H100."]}